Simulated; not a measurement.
{"formula": "CsCaCl3", "space_group": "Pm-3m", "property": "an insulator's quasiparticle gap, with spin–orbit coupling", "method": {"name": "G₀W₀ with spin–orbit coupling, starting from the crystal as relaxed in r²SCAN+rVV10", "program": "dft", "run_in": "G₀W₀ with spin–orbit coupling", "as_run": ["G₀W₀ from r²SCAN, by the DFT code, on the structure that r²SCAN+rVV10 relaxed in the DFT code, with the screening's full dependence on frequency and without phonons. Each band edge is then moved as spin–orbit coupling moves it in r²SCAN."], "by_quantity": ["band gap, least direct gap: G₀W₀ from r²SCAN, plus r²SCAN's shift by spin–orbit coupling"], "in_general": "One step of many-body perturbation theory corrects the band edges, usually r²SCAN's. With elements beyond Ni, each then moves as spin–orbit coupling moves it in r²SCAN. Excitons and phonons are left out. On 23 heavy-atom crystals it missed measured gaps by 0.2 eV on average and 0.9 at worst, mostly too wide. Beyond those, CsF's was 0.8 too narrow. Copper's filled d levels make gaps about 1 eV too narrow, probably partly because our basis is incomplete. The DFT code calculates the quasiparticle levels, and r²SCAN's with and without the coupling. Our own scripts extrapolate the first in plane waves and k-points, interpolate them onto the crystal's denser bands, and add the coupling's effect.", "caveats": ["No parameter was fitted to measurement, but r²SCAN is G₀W₀'s usual start here because it came nearest to measured gaps in tests, which may have included this crystal."]}, "notes": ["G₀W₀ from r²SCAN, by the DFT code, on the structure that r²SCAN+rVV10 relaxed in the DFT code, with the screening's full dependence on frequency and without phonons. Each band edge is then moved as spin–orbit coupling moves it in r²SCAN."], "structure": {"cell": {"a": 5.367}, "sites": [["Cs", "1a", 0, 0, 0], ["Ca", "1b", 0.5, 0.5, 0.5], ["Cl", "3c", 0, 0.5, 0.5]], "relaxed_in": "r²SCAN+rVV10", "starting_structure": "the ideal cubic perovskite, at the Materials Project's calculated volume"}, "values": {"band_gap_by_G₀W₀_plus_r²SCAN's_shift_by_spin–orbit_coupling_in_eV": 8.52, "least_direct_gap_by_G₀W₀_plus_r²SCAN's_shift_by_spin–orbit_coupling_in_eV": 8.7, "excess_of_the_least_direct_gap_over_the_band_gap_by_G₀W₀_plus_r²SCAN's_shift_by_spin–orbit_coupling_in_eV": 0.18}, "notes_on_the_results": {"notes": ["Band gap in G₀W₀, with spin–orbit coupling: 8.52 eV, indirect, from R to Γ. The least direct gap is 8.70 eV, at Γ. Without the coupling the band gap is 8.54 eV. The steps and the error that follow are of that gap.", "In r²SCAN without rVV10, G₀W₀'s two edge states lie 6.28 eV apart. With bare exact exchange in place of r²SCAN's exchange and correlation they would lie 13.9 eV apart, so screening takes back 5.3 eV. The quasiparticles' weights Z are 0.81 at the top and 0.87 at the bottom. G₀W₀ changes the order of the bands at the bottom's k-point: in r²SCAN another state there starts 0.14 eV lower, but G₀W₀ lifts it further.", "Convergence: 32 k-points, with the screening and the empty bands cut off at 100 eV, give an unconverged 8.19 eV. Extrapolating the mesh, from 16 and 32 points, changes that by 0.00 eV. Extrapolating the basis, by runs with harder PAW files and cutoffs of up to 400 eV on a coarser mesh, and by a remainder that is fitted to higher cutoffs in small cells, changes it by +0.35 eV. The numerical error is about ±0.06 eV, mostly from the basis."], "on_the_method": {"caveats": ["The numerical error is about ±0.06 eV, mostly from the basis."], "uncertainty_of_the_calculation": {"band gap": "0.06 eV"}}}, "run_times": {"this_calculation": ["G₀W₀@r²SCAN quasiparticle energies with their ground state, 5 runs (5 atoms): from 12 s (2 k-points, 371 bands, 100 eV screening cutoff) to 28 s (2 k-points, 1,491 bands, 260 eV screening cutoff) on 4 vCPUs (AMD EPYC), summing to 1.7 min.", "G₀W₀@r²SCAN quasiparticle energies with their ground state (5 atoms, 2 k-points, 2,828 bands, 400 eV screening cutoff): 18 s on 16 vCPUs (AMD EPYC).", "r²SCAN+rVV10 single point with band energies (5 atoms, 54 k-points, bands at 3 k-points): 7 s on 4 vCPUs (AMD EPYC).", "r²SCAN single point, 2 runs (5 atoms): 4 s (256 k-points) and 7 s (54 k-points) on 4 vCPUs.", "r²SCAN single point with band energies, 2 runs (5 atoms, 54 k-points): 6 s (bands at 36 k-points) and 7 s (bands at 10 k-points) on 4 vCPUs (AMD EPYC).", "r²SCAN+SOC single point with band energies (5 atoms, 54 k-points, with a search for the band edges over many further k-points): 4 s on 16 vCPUs (AMD EPYC).", "Together these used 15 vCPU-minutes."]}}